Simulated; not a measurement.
{"formula": "SrCu3In3", "space_group": "Pmmn", "property": "plasma frequency and Fermi velocity", "method": {"name": "r²SCAN", "program": "The DFT code and BoltzTraP2 26.3.1", "known_error": "In our tests on 28 metals, its plasma frequencies missed the measured ones by 13% in the median and were mostly too high, most of all in the magnets Fe and FeSn, at 1.7 and 2.6 times the measured."}, "notes": ["BoltzTraP2 interpolated the bands from 858 irreducible k-points. The sums over the Fermi surface are at 300 K, without spin–orbit coupling. The plasma frequency is Drude's, unscreened. All electrons are taken to have one mean free path λ, which isn't calculated. Correlations that make electrons heavier are left out."], "values": {"plasma_frequency_eV": 4.49, "rms_fermi_velocity_1e5_m_per_s": 7.19, "resistivity_times_mean_free_path_1e-16_ohm_m2": 18.6, "lowest_plasma_frequency_eV": 3.66, "highest_plasma_frequency_eV": 5.34, "resistivity_times_mean_free_path_along_best_axis_1e-16_ohm_m2": 13.1, "resistivity_times_mean_free_path_along_worst_axis_1e-16_ohm_m2": 27.5}, "structure": {"origin_choice": 2, "cell": {"a": 4.355, "b": 7.563, "c": 8.647}, "sites": [["Sr", "2a", 0.25, 0.25, 0.2322], ["Cu", "2b", 0.25, 0.75, 0.4554], ["Cu", "4e", 0.25, 0.0275, 0.9285], ["In", "2b", 0.25, 0.75, 0.1278], ["In", "4e", 0.25, 0.0544, 0.622]], "relaxed_in": "r²SCAN", "starting_structure": "a calculated one from the Open Quantum Materials Database"}, "ground_state": {"method": "r²SCAN", "program": "dft", "energy_above_hull_meV_per_atom": 71, "magnetic_order": "none"}, "notes_on_the_results": {"notes": ["The plasma frequency is 5.34 eV along a, 4.30 along b and 3.66 along c, with a root mean square of 4.49. On their own k-mesh, these sums have 0.30 states per eV and atom at the Fermi level.", "The resistivity times λ is 13.1 × 10⁻¹⁶ Ω m² along a, 20.7 along b and 27.5 along c, with a harmonic mean of 18.6."]}, "run_times": {"this_property": ["r²SCAN single point with band energies, 7 runs (14 atoms, 168 k-points): from 20 s to 61 s (both of those: bands at 320 k-points) on 16 vCPUs, summing to 3.8 min.", "BoltzTraP2, band interpolation and Boltzmann transport, 4 runs (14 atoms, 8 bands): from 7 s (60 irreducible k-points) to 10 s (858 irreducible k-points) on 4 vCPUs (Intel Xeon), summing to 32 s.", "Together these used 62 vCPU-minutes."]}}